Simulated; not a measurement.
{"formula": "MgRuNbO6", "space_group": "P4_2nm", "property": "electric field gradients and quadrupole couplings", "method": {"name": "r²SCAN", "program": "dft", "known_error": "In our tests on 74 crystals, none a known magnet or with a U, 83 quadrupole couplings lay typically 10% from the measured ones, but small ones can be far off, and in four salts with nearly degenerate d orbitals Fe's Mössbauer splittings were mostly 1.6 to 3 times too large."}, "notes": ["The gradients are for atoms at rest. Vzz is the tensor's principal value of largest size. A coupling is the size of eQVzz/h, for the isotope's tabulated quadrupole moment Q (Stone, IAEA, INDC(NDS)-0833, 2021). A site's number counts its element's sites in the structure's order.", "The gradients are those of the magnetic state, whose order, uneven filling of the orbitals or slight distortion can give a site a gradient or an asymmetry that the structure's symmetry forbids. Where it makes a site's atoms differ, the largest is given. An NQR line leaves out the hyperfine field of that order, which would split it.", "The remaining notes are on the crystal's structure and ground state.", "r²SCAN can choose the wrong magnetic order, or give one to a crystal that really has none."], "caution": "The crystal's structure or ground state is in some doubt; see the notes after the results.", "structure": {"cell": {"a": 4.684, "c": 9.078}, "sites": [["Mg", "2a", 0, 0, 0], ["Ru", "2a", 0, 0, 0.3308], ["Nb", "2a", 0, 0, 0.6688], ["O", "4c", 0.1883, 0.1883, 0.4953], ["O", "4c", 0.1985, 0.1985, 0.1753], ["O", "4c", 0.2051, 0.2051, 0.823]], "relaxed_in": "r²SCAN", "starting_structure": "a calculated one from the Alexandria database"}, "values": {"sites": {"Mg": {"Vzz_1e21_V_per_m2": 0.39, "asymmetry": 0.75, "isotope": "25Mg", "quadrupole_coupling_size_MHz": 1.89, "highest_NQR_line_MHz": 0.521}, "Ru": {"Vzz_1e21_V_per_m2": 1.53, "asymmetry": 0.76, "isotope": "101Ru", "quadrupole_coupling_size_MHz": 17.0, "highest_NQR_line_MHz": 4.68}, "Nb": {"Vzz_1e21_V_per_m2": -2.24, "asymmetry": 0.57, "Vzz_axis": "along c", "isotope": "93Nb", "quadrupole_coupling_size_MHz": 17.3, "highest_NQR_line_MHz": 2.81}, "O1": {"Vzz_1e21_V_per_m2": 5.5, "asymmetry": 0.22, "isotope": "17O", "quadrupole_coupling_size_MHz": 3.4, "highest_NQR_line_MHz": 1.01}, "O2": {"Vzz_1e21_V_per_m2": 5.87, "asymmetry": 0.4, "isotope": "17O", "quadrupole_coupling_size_MHz": 3.63, "highest_NQR_line_MHz": 1.06}, "O3": {"Vzz_1e21_V_per_m2": 6.64, "asymmetry": 0.33, "isotope": "17O", "quadrupole_coupling_size_MHz": 4.11, "highest_NQR_line_MHz": 1.21}}}, "ground_state": {"method": "r²SCAN", "program": "dft", "energy_above_hull_meV_per_atom": 44, "magnetic_order": "antiferromagnetic"}, "notes_on_the_results": {"notes": ["By Löwdin's projections, Nb's d orbitals hold 3.01 electrons, and dxy + dx²−y² − (dxz + dyz)/2 − dz² is +0.04, with z along the axis of Vzz. These counts move charge from anions to cations, so they compare only between sites with like neighbours, and to about 0.03 electron. A positive imbalance makes Vzz more positive, but uneven p orbitals, which aren't counted, often outweigh it.", "The remaining notes are on the crystal's structure and ground state.", "Without a U, the gap in r²SCAN of a compound with moments on an open d shell can be several times too narrow.", "The ground state leaves out spin–orbit coupling, which is strong on Ru, and can change or remove the moments, and with them the order and any gap."]}, "run_times": {"this_property": ["r²SCAN single point with electric field gradients (36 atoms, 100 k-points, spin-polarised): 23 s on 16 vCPUs (AMD EPYC).", "r²SCAN single point (36 atoms, 100 k-points, spin-polarised): 29 s on 16 vCPUs (AMD EPYC).", "Together these used 14 vCPU-minutes."]}}